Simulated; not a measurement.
{"formula": "Ta6CoRh5", "space_group": "Immm", "property": "magnetic ground state among collinear orders", "method": {"name": "r²SCAN", "program": "dft", "known_error": "On metals of V to Ni other than oxides and halides in our tests, it told rightly whether a magnet has a net moment or is an antiferromagnet in 82 of 96, made strong magnets' net moments 14% too large on average, and gave moments to 13 of 22 that have no magnetic order. Its competing phases and elements may have used any of our builds. Put on one zero, their energies agreed within 0.13 meV per atom in nine of ten, but about one magnetic run in fifty ended in another state."}, "notes": ["The moments are spins alone, and a site's is that within a sphere whose radius is about 0.4 of its atom's shortest bond.", "A label such as Ta2 counts that element's sites, in the structure's order.", "The values with spin–orbit coupling rest on a further run, with no atom moved and the spins started along c. All the others leave it out.", "Moments that are too large can reverse the polarisation's sign, as they do in iron.", "r²SCAN puts the magnetic metals Cr, Fe and Co too low in energy beside many of their compounds, so one that has been made can seem unstable, most of all where that element is among its competing phases.", "In our tests r²SCAN made most magnetic metals' net moments too large, a few by over half. A weak moment can be several times too large, and even a large one may not be real."], "caution": "Some of these results are doubtful; see the notes after them.", "structure": {"cell": {"a": 4.032, "b": 7.573, "c": 12.101}, "sites": [["Ta", "4g", 0, 0.2422, 0], ["Ta", "8l", 0, 0.2541, 0.3347], ["Co", "2b", 0, 0.5, 0.5], ["Rh", "2c", 0.5, 0.5, 0], ["Rh", "4i", 0, 0, 0.167], ["Rh", "4j", 0.5, 0, 0.3344]], "relaxed_in": "r²SCAN", "starting_structure": "a calculated one from the Alexandria database"}, "values": {"magnetic_order": "ferromagnetic", "kind_of_order_is_decided_in_this_method": false, "net_moment_μB_per_formula_unit": 0.41, "magnetisation_T": 0.026, "site_moments_μB": {"Ta2": -0.04, "Co": 1.19, "Rh1": -0.18, "Rh2": -0.12}, "spin_polarisation_at_fermi_level_percent": -1, "with_spin_orbit": {"sizes_of_spin_moments_μB": {"Co": 1.2, "Rh": {"from": 0.01, "to": 0.19}}, "net_spin_moment_μB_per_formula_unit": 0.48}, "without_it_on_the_same_k_points": {"sizes_of_spin_moments_μB": {"Co": 1.2, "Rh": {"from": 0.01, "to": 0.19}}, "net_spin_moment_μB_per_formula_unit": 0.46}, "list_of_orders": [{"order": "parallel spins", "energy_meV_per_magnetic_atom": 0}, {"order": "spins opposed in none of the Co–Co pairs at 4.03 Å and all at 7.42 Å", "energy_meV_per_magnetic_atom": 4.1}, {"order": "spins opposed in none of the Co–Co pairs at 4.03 Å and 1/4 at 7.42 Å", "energy_meV_per_magnetic_atom": 32}, {"order": "spins opposed in none of the Co–Co pairs at 4.03 Å and half at 7.42 Å", "energy_meV_per_magnetic_atom": 48}, {"order": "spins opposed in all of the Co–Co pairs at 4.03 Å and half at 7.42 Å", "energy_meV_per_magnetic_atom": 51}]}, "ground_state": {"method": "r²SCAN", "program": "dft", "energy_above_hull_meV_per_atom": 58}, "notes_on_the_results": {"notes": ["By their coarse meshes of k-points, the list's energies can be several meV off.", "The polarisation is averaged over about 0.1 eV, and is negative since it favours the minority spin.", "The magnetic order is undecided, since the lowest states are too close to rank with confidence. One of them has opposed spins and no net moment, and the values are for another.", "This is the lowest state found from six collinear starts. The list's distances and energies, per Co, are from rougher runs with fewer k-points, on the structure relaxed from parallel spins. With the two compared states relaxed and with the full k-points, the best other state lies 3.3 meV per Co higher. The list leaves out the state without moments, which lies at +107."]}}